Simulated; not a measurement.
{"formula": "Ga2AlTe3", "space_group": "C2/m", "property": "one free layer's structure and bands, and the energy to peel it off the crystal", "method": {"name": "r²SCAN+rVV10, with HSE06 for the gap that is marked so", "program": "dft", "known_error": "In our tests its exfoliation energies lay within the wide scatter of measurements for three crystals and 35% under the one measurement for a fourth, the gaps of 11 monolayers were on average a fifth narrower than tunnelling spectra give on a substrate (which itself narrows them), and the ionisation energies of three dichalcogenides were within 0.15 eV of the usual values on a substrate, so that with the narrow gaps their affinities came out 0.4 to 0.6 eV too large, while wide-gap BN's ionisation energy was 1.5 eV too small. Those tests were all without HSE06."}, "notes": ["Here k is in the reciprocal vectors of the layer's cell.", "The layer's other figures leave out spin–orbit coupling.", "The shortest contact between the crystal's layers is Te–Te.", "The layer was relaxed with about 14 Å of vacuum between its images, keeping its symmetry, and wasn't tested for distortions or unstable vibrations. Its cell is converged to about 0.3% by its stress, with any steps made between relaxations in fixed cells.", "The space group and the ground state are the bulk crystal's, as are the sizes of the errors in the later notes, though their warnings about the method hold for the layer too.", "The remaining notes are on the crystal's structure and ground state.", "The gap in r²SCAN+rVV10 is typically 20 to 30% too narrow, by our tests."], "caution": "Some of these results are doubtful; see the notes after them.", "structure": {"free_layer": {"layer_group_in_its_standard_setting": "c2/m11", "cell": {"a": 4.072, "b": 12.087, "gamma": 99.7}, "columns": ["element", "x", "y", "height_Å"], "atoms": [["Ga", 0.1857, 0.3715, -1.356], ["Ga", 0.8177, 0.6353, -1.065], ["Ga", 0.1823, 0.3646, 1.065], ["Ga", 0.8143, 0.6285, 1.356], ["Al", 0.5513, 0.1027, -0.345], ["Al", 0.4487, 0.8973, 0.345], ["Te", 0.7304, 0.4608, -2.701], ["Te", 0.0771, 0.1542, -1.976], ["Te", 0.3826, 0.7652, -1.839], ["Te", 0.6174, 0.2348, 1.839], ["Te", 0.9229, 0.8458, 1.976], ["Te", 0.2696, 0.5392, 2.701]], "relaxed_in": "r²SCAN+rVV10"}, "bulk_crystal": {"cell": {"a": 17.677, "b": 4.084, "c": 10.559, "beta": 104.22}, "sites": [["Ga", "4i", 0.1392, 0, 0.4196], ["Ga", "4i", 0.2412, 0, 0.3027], ["Al", "4i", 0.4349, 0, 0.9146], ["Te", "4i", 0.1576, 0, 0.0552], ["Te", "4i", 0.1597, 0, 0.6764], ["Te", "4i", 0.4568, 0, 0.6706]], "relaxed_in": "r²SCAN+rVV10", "starting_structure": "a calculated one from the Open Quantum Materials Database"}}, "values": {"exfoliation_energy_meV_per_Å2": 14.5, "exfoliation_energy_meV_per_atom": 59, "layer_band_gap_eV": 1.69, "layer_gap_is_direct": true, "layer_valence_top_at": "k = (0, 0.5)", "layer_conduction_bottom_at": "k = (0, 0.5)", "layer_band_gap_hse06_eV": 2.13, "layer_band_gap_with_spin_orbit_eV": 1.64, "layer_ionisation_energy_eV": 5.16, "layer_electron_affinity_eV": 3.47, "layer_magnetic_order": "none", "layer_thickness_between_outermost_nuclei_Å": 5.4, "layer_strain_when_freed_percent": {"least": -0.6, "greatest": -0.3}, "layer_spacing_in_the_crystal_Å": 7.55, "shortest_contact_between_layers_Å": 4.01}, "ground_state": {"method": "r²SCAN+rVV10", "program": "dft", "energy_above_hull_meV_per_atom": 11, "magnetic_order": "none"}, "notes_on_the_results": {"notes": ["Where the edges lie is less sure than the gap, since other valleys may come close.", "In HSE06, by the DFT code, at the same positions and without spin–orbit coupling, the layer's gap is 2.13 eV, direct or nearly so. The crystal's gap in HSE06 is 1.64 eV.", "In the DFT code's r²SCAN+rVV10, the layer's gap is 1.64 eV with spin–orbit coupling and 1.69 eV without.", "The remaining notes are on the crystal's structure and ground state.", "The crystal lies 11 meV per atom above another structure of this formula, one from OQMD in space group C2/m too but with its atoms arranged differently."]}, "run_times": {"this_property": ["r²SCAN+rVV10 single point, 6 runs (12 atoms): from 9 s to 19 s (both of those: 12 k-points, cell with vacuum) on 4 vCPUs (AMD EPYC), summing to 90 s.", "r²SCAN+rVV10 single point, 7 runs (12 atoms, 48 k-points): 6 to 9 s each on 16 vCPUs (AMD EPYC), summing to 51 s.", "r²SCAN+rVV10 relaxation in a fixed cell, 4 runs (12 atoms, 12 k-points, cell with vacuum): from 7 s to 11 s (both of those: 5 steps) on 16 vCPUs (AMD EPYC), summing to 38 s.", "r²SCAN+rVV10 single point with band energies, 4 runs (12 atoms, 12 k-points): from 9 s (bands at 16 k-points) to 13 s (bands at 36 k-points, cell with vacuum) on 16 vCPUs (AMD EPYC), summing to 44 s.", "HSE06 single point with band energies, 2 runs (12 atoms): 24 s (12 k-points, bands at 3 k-points, cell with vacuum) and 24 s (60 k-points, bands at 4 k-points) on 32 vCPUs (AMD EPYC).", "r²SCAN+rVV10+SOC single point with band energies (12 atoms, 12 k-points, bands at 11 k-points, cell with vacuum): 25 s on 16 vCPUs (AMD EPYC).", "Together these used 74 vCPU-minutes."]}}